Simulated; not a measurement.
{"formula": "La2Cu2O2SeS", "space_group": "P4mm", "property": "infrared spectrum", "method": {"name": "r²SCAN, from the harmonic vibrations at Γ and the Born charges", "program": "dft", "known_error": "In our tests of r²SCAN on 200 measured infrared and Raman lines of 41 crystals, half of the frequencies were within 1.6% and nine in ten within 7%, soft ones worst, but no intensity was compared with a measurement."}, "notes": ["By symmetry, the optical modes are 2B1, seen in Raman spectra alone; and 5A1 + 7E, seen in both Raman and infrared spectra.", "Only a few kinds of bond are examined in naming a mode's motion, so it may also stretch others.", "The lines are at their harmonic, transverse frequencies. Stability away from Γ wasn't calculated. Intensities are areas, averaged over directions and for a mole of the formula as it's written. A relative one has the largest as 100, and is null where symmetry forbids the line. Brackets give the direction of the field that is absorbed. Only the main shares of the kinetic energy are given.", "The remaining notes are on the crystal's structure and ground state.", "r²SCAN binds monovalent Cu in oxides too weakly against divalent Cu and the metal, by about 0.1 eV for each Cu atom in our test against measurement. So it makes Cu₂O unstable against CuO and Cu, though the real one is stable.", "r²SCAN puts Cu's and Ag's filled d levels too high, so such a compound's gap is typically 0.6 to 1.1 eV too narrow, and can close."], "values": {"infrared_active_lines": 12, "strongest_line_cm-1": 308, "its_intensity_km_per_mol": 2633, "total_intensity_km_per_mol": 5438, "highest_polar_longitudinal_frequency_cm-1": 551, "lines": [{"frequency_cm-1": 53, "symmetry": "E (⊥ c)", "relative_intensity": 0, "raman_active": true, "kinetic_energy": "Cu 79%"}, {"frequency_cm-1": 63, "symmetry": "E (⊥ c)", "relative_intensity": 1, "raman_active": true, "kinetic_energy": "Cu 54%, La 35%"}, {"frequency_cm-1": 95, "symmetry": "B1", "relative_intensity": null, "raman_active": true, "kinetic_energy": "Cu 100%"}, {"frequency_cm-1": 96, "symmetry": "A1 (∥ c)", "relative_intensity": 3, "raman_active": true, "kinetic_energy": "La 41%, Cu 39%"}, {"frequency_cm-1": 113, "symmetry": "E (⊥ c)", "relative_intensity": 9, "raman_active": true, "kinetic_energy": "La 52%, Se 29%, Cu 15%"}, {"frequency_cm-1": 125, "symmetry": "E (⊥ c)", "relative_intensity": 11, "raman_active": true, "kinetic_energy": "La 51%, Se 33%"}, {"frequency_cm-1": 143, "symmetry": "A1 (∥ c)", "relative_intensity": 7, "raman_active": true, "kinetic_energy": "Se 54%, Cu 36%"}, {"frequency_cm-1": 197, "symmetry": "A1 (∥ c)", "relative_intensity": 0, "raman_active": true, "kinetic_energy": "La 87%"}, {"frequency_cm-1": 207, "symmetry": "E (⊥ c)", "relative_intensity": 12, "raman_active": true, "kinetic_energy": "S 72%, Cu 18%", "motion": "stretches Cu–S"}, {"frequency_cm-1": 242, "symmetry": "A1 (∥ c)", "relative_intensity": 4, "raman_active": true, "kinetic_energy": "S 70%, Se 16%", "motion": "stretches Cu–S"}, {"frequency_cm-1": 303, "symmetry": "B1", "relative_intensity": null, "raman_active": true, "kinetic_energy": "O 100%", "motion": "stretches La–O"}, {"frequency_cm-1": 308, "symmetry": "E (⊥ c)", "relative_intensity": 100, "raman_active": true, "kinetic_energy": "O 91%", "motion": "stretches La–O"}, {"frequency_cm-1": 448, "symmetry": "E (⊥ c)", "relative_intensity": 0, "raman_active": true, "kinetic_energy": "O 100%", "motion": "stretches La–O"}, {"frequency_cm-1": 456, "symmetry": "A1 (∥ c)", "relative_intensity": 57, "raman_active": true, "kinetic_energy": "O 90%", "motion": "stretches La–O"}]}, "structure": {"cell": {"a": 4.017, "c": 8.691}, "sites": [["La", "1a", 0, 0, 0], ["La", "1b", 0.5, 0.5, 0.2883], ["Cu", "2c", 0.5, 0, 0.6621], ["O", "2c", 0.5, 0, 0.1439], ["Se", "1a", 0, 0, 0.485], ["S", "1b", 0.5, 0.5, 0.8097]], "relaxed_in": "r²SCAN", "starting_structure": "a calculated one from the Materials Project"}, "ground_state": {"method": "r²SCAN", "program": "dft", "energy_above_hull_meV_per_atom": 1, "magnetic_order": "none"}, "notes_on_the_results": {"notes": ["The Born charges, as means over directions and each element's atoms, are 4.66 for La, 0.80 for Cu, −3.22 for O, −2.24 for Se and −2.23 for S. A line's dipole needn't follow from the mean Born charges, since their principal values run from 0.38 to 1.05 for Cu."]}, "run_times": {"this_property": ["r²SCAN DFPT Γ-point phonons, permittivity and Born charges with their ground state (8 atoms, 100 k-points, further k-points of its own for the field's response): 37 s on 16 vCPUs (AMD EPYC)."]}}